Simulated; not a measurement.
{"formula": "MgTiPdPt", "space_group": "F-43m", "property": "orbital make-up of the electronic states", "method": {"name": "r²SCAN, with Löwdin's projections of the states", "program": "our DFT code", "known_error": "In our tests on 61 crystals, our DFT code and VASP agreed within 0.05 eV on a centre and 1 point on a share nine times in ten, but another choice of orbitals often changes a share by 10 to 60% of itself, and typically moves a centre by 0.1 eV, or by 0.3 for an early metal's d and 0.7 for a metal's p."}, "notes": ["Our DFT code projects the states on free atoms' orbitals, made orthogonal by Löwdin's method, and our own script averages over energy, so counts and shares are approximate.", "A shell's centre is the mean energy of the middle 80% of its filled states, over all its element's atoms, and its marks are the means around their 10% and 90% points. Its count includes its share of the bonds, so a formally empty shell has one too.", "Energies are from the Fermi level, and states are counted down to −12 eV, or −17 for Ti 3d. A shell may have gaps between its marks, so its centre is a mean and needn't be a level. Weight in a distant band can pull a mark far out, and the centre too.", "Densities of states are of both spins, and are converged to about 5%, except beside narrow peaks and in dips. Those at the Fermi level are averaged over about 0.1 eV, so beside a steep edge they take in its tail.", "The rest of the states lies in shells that aren't named, such as most elements' outer s, or in no orbital, as between the atoms. Most metals' empty p shells aren't projected on, so their neighbours' counts and shares take in part of that weight.", "These states are calculated without spin–orbit coupling, which would split Pt 5d."], "structure": {"cell": {"a": 6.292}, "sites": [["Mg", "4a", 0, 0, 0], ["Ti", "4b", 0.5, 0.5, 0.5], ["Pd", "4c", 0.25, 0.25, 0.25], ["Pt", "4d", 0.75, 0.75, 0.75]], "relaxed_in": "r²SCAN", "starting_structure": "a calculated one from the Alexandria database"}, "values": {"filled_shells": {"Ti 3d": {"electrons_per_atom": 2.8, "centre_eV": -2.54, "lower_mark_eV": -5.1, "upper_mark_eV": -0.2}, "Pd 4d": {"electrons_per_atom": 9.4, "centre_eV": -3.68, "lower_mark_eV": -5.1, "upper_mark_eV": -2.2}, "Pt 5d": {"electrons_per_atom": 9.1, "centre_eV": -3.99, "lower_mark_eV": -5.2, "upper_mark_eV": -2.4}}, "states_at_the_fermi_level_per_eV_per_atom": 0.72, "mean_states_per_eV_per_atom_in_ranges_from_the_fermi_level": {"−1.5 to 0 eV": 0.45, "−0.3 to 0 eV": 0.62, "0 to 0.3 eV": 0.77, "0 to 1.5 eV": 1.1}, "shares_at_the_fermi_level_percent": {"Ti 3d": 50, "Pt 5d": 14, "Pd 4d": 12, "the rest": 24}, "states_at_the_fermi_level_per_eV_per_atom_of_its_element": {"Ti 3d": 1.44, "Pd 4d": 0.34, "Pt 5d": 0.4}}, "ground_state": {"method": "r²SCAN", "program": "our DFT code", "energy_above_hull_meV_per_atom": 60, "magnetic_order": "none"}, "notes_on_the_results": {"notes": ["Within 1.5 eV of the Fermi level the density of states, per eV and atom and averaged over about 0.1 eV, is highest (2.49) at +1.20 eV. It stays above half of that from +0.98 to +1.33 eV. Within 1.5 eV of the Fermi level it is lowest (0.25) at −0.95 eV."]}, "run_times": {"this_property": ["Our DFT code, r²SCAN single point with density of states (4 atoms, 10×10×10 k-mesh, 18×18×18 k-mesh for the density of states): 13 s on 4 vCPUs (AMD EPYC)."]}}